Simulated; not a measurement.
{"formula": "NbPd5Al", "space_group": "P4/mmm", "property": "plasma frequency and Fermi velocity", "method": {"name": "r²SCAN", "program": "The DFT code and BoltzTraP2 26.3.1", "known_error": "In our tests on 28 metals, its plasma frequencies missed the measured ones by 13% in the median and were mostly too high, most of all in the magnets Fe and FeSn, at 1.7 and 2.6 times the measured."}, "notes": ["BoltzTraP2 interpolated the bands from 192 irreducible k-points. The sums over the Fermi surface are at 300 K, without spin–orbit coupling. The plasma frequency is Drude's, unscreened. All electrons are taken to have one mean free path λ, which isn't calculated. Correlations that make electrons heavier are left out.", "These are the figures of the magnetic order that is given, and can change much with that order."], "caution": "The crystal's structure or ground state is in some doubt; see the notes after the results.", "values": {"plasma_frequency_eV": 3.07, "rms_fermi_velocity_1e5_m_per_s": 4.74, "resistivity_times_mean_free_path_1e-16_ohm_m2": 30.0, "lowest_plasma_frequency_eV": 1.58, "highest_plasma_frequency_eV": 3.59, "resistivity_times_mean_free_path_along_best_axis_1e-16_ohm_m2": 21.7, "resistivity_times_mean_free_path_along_worst_axis_1e-16_ohm_m2": 128, "spin_polarisation_of_current_percent": 16}, "structure": {"cell": {"a": 3.981, "c": 6.878}, "sites": [["Nb", "1a", 0, 0, 0], ["Pd", "1c", 0.5, 0.5, 0], ["Pd", "4i", 0, 0.5, 0.2801], ["Al", "1d", 0.5, 0.5, 0.5]], "relaxed_in": "r²SCAN", "starting_structure": "a calculated one from the Alexandria database"}, "ground_state": {"method": "r²SCAN", "program": "dft", "energy_above_hull_meV_per_atom": 57, "magnetic_order": "ferromagnetic", "kind_of_order_is_decided_in_this_method": false}, "notes_on_the_results": {"notes": ["The plasma frequency is 3.59 eV in the ab plane and 1.58 along c, with a root mean square of 3.07.", "The resistivity times λ is 21.7 × 10⁻¹⁶ Ω m² in the ab plane and 128 along c, with a harmonic mean of 30.0.", "The mean plasma frequency is 2.34 eV for the majority spin and 1.99 eV for the minority spin, which add in squares. In these sums the two spins have 0.19 and 0.06 states per eV and atom, with root-mean-square velocities of 4.19 and 6.06 × 10⁵ m/s. With one relaxation time, the current's spin polarisation is 16%, in favour of the majority spin.", "The remaining notes are on the crystal's structure and ground state.", "The magnetic order is undecided, since the lowest states are too close to rank with confidence. DFT often gives a metal weak moments that the real one lacks, so this one's may not be real."]}, "run_times": {"this_property": ["r²SCAN single point with band energies, 3 runs (7 atoms, 784 k-points, spin-polarised): from 11 s (bands at 75 k-points) to 24 s (bands at 320 k-points) on 16 vCPUs (AMD EPYC), summing to 48 s.", "BoltzTraP2, band interpolation and Boltzmann transport, 2 runs (7 atoms, 10 bands): 12 s (75 irreducible k-points) and 13 s (192 irreducible k-points) on 4 vCPUs (AMD EPYC).", "Together these used 14 vCPU-minutes."]}}